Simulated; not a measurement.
{"formula": "La7SnCl12", "space_group": "R-3", "property": "Mössbauer parameters", "of": {"nucleus": "119Sn"}, "method": {"name": "r²SCAN+rVV10", "program": "dft", "known_error": "In our tests its isomer shifts missed 27 measured ones by 0.12 mm/s on average, and its splittings were typically a quarter off, and too large for tin(II)."}, "notes": ["The parameters are for atoms at rest. Velocities are for the γ ray of 23.87 keV. The splitting has the sign of eQVzz, for the excited level's tabulated quadrupole moment Q of −132 mb (Stone, IAEA, INDC(NDS)-0833, 2021).", "The isomer shift is against CaSnO₃ or SnO₂, from the density at the nucleus by a straight line that is fitted to the measured shifts of 27 sites. How well it ranks similar crystals hasn't been tested.", "Spin–orbit coupling is left out, which can move the gradients at and beside Sn. In our tests it moved some heavy elements' by next to nothing, and Bi's in Bi₂Se₃ by over half."], "caution": "The crystal's structure or ground state is in some doubt; see the notes after the results.", "structure": {"cell": {"a": 16.224, "c": 7.805}, "sites": [["La", "3a", 0, 0, 0], ["La", "18f", 0.0491, 0.1831, 0.266], ["Sn", "3b", 0, 0, 0.5], ["Cl", "18f", 0.051, 0.5995, 0.1548], ["Cl", "18f", 0.0528, 0.1957, 0.8786]], "relaxed_in": "r²SCAN+rVV10", "starting_structure": "a guess, made by putting other elements into a known structure and scaling its cell"}, "values": {"sites": {"Sn": {"isomer_shift_mm_per_s": 1.87, "quadrupole_splitting_mm_per_s": -0.43, "Vzz_1e21_V_per_m2": 5.15, "asymmetry": 0, "Vzz_axis": "along c"}}}, "ground_state": {"method": "r²SCAN+rVV10", "program": "dft", "energy_above_hull_meV_per_atom": 87, "magnetic_order": "none", "kind_of_order_is_decided_in_this_method": false}, "notes_on_the_results": {"notes": ["By Löwdin's projections, Sn's valence shell holds 1.38 s and 3.27 p electrons, of which the p orbital along the axis of Vzz holds 1.03 electrons, and the two across it 1.12 each on average. These counts move charge from anions to cations, so they compare only between sites with like neighbours, and to about 0.03 electron. In our tests an imbalance of under 0.2 electron followed the gradient poorly. In a few test crystals an s electron was worth about +3.6 mm/s of shift, and a p electron −0.4.", "The remaining notes are on the crystal's structure and ground state.", "The crystal's relaxation moved far from the starting structure.", "A rougher run with a net moment of 2 μB held in the primitive cell lay 8.8 meV per atom lower, so a state with moments probably lies lower."]}, "run_times": {"this_property": ["r²SCAN+rVV10 single point with electric field gradients, 2 runs (20 atoms): 27 s (135 k-points) and 39 s (320 k-points) on 16 vCPUs (Intel Xeon).", "r²SCAN+rVV10 single point (20 atoms, 135 k-points): 37 s on 16 vCPUs (Intel Xeon).", "Together these used 27 vCPU-minutes."]}}